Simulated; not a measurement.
{"formula": "Gd3CuO6", "space_group": "P-1", "property": "band gap", "method": {"name": "HSE06, without phonons or spin–orbit coupling", "program": "dft", "known_error": "In our one test on a compound with trivalent Cu, Ag or Au, the mixed-valent AgO, HSE06's gap was a few tenths of an eV narrower than the measured one, though it often overstates other metals' gaps between d levels."}, "notes": ["Whether the gap is direct is judged in the zone of the magnetic cell, which is twice as large as the crystal's primitive cell and folds its bands.", "HSE06 with spin–orbit coupling isn't set up here for magnets.", "The remaining notes are on the crystal's structure and ground state.", "r²SCAN can choose the wrong magnetic order, or give one to a crystal that really has none."], "structure": {"cell": {"a": 3.682, "b": 5.452, "c": 6.824, "alpha": 91.61, "beta": 102.54, "gamma": 91.09}, "sites": [["Gd", "1a", 0, 0, 0], ["Gd", "2i", 0.3907, 0.4715, 0.728], ["Cu", "1b", 0, 0, 0.5], ["O", "2i", 0.1238, 0.796, 0.308], ["O", "2i", 0.1424, 0.2783, 0.3778], ["O", "2i", 0.4861, 0.7436, 0.9848]], "relaxed_in": "r²SCAN", "starting_structure": "a calculated one, made by putting other elements into a structure from the Materials Project or the Crystallography Open Database and relaxing it with the learned potential PET-OMat"}, "values": {"band_gap_eV": 2.17, "gap_type": "indirect", "least_direct_gap_eV": 2.5, "band_gap_with_spin_orbit_eV": null}, "ground_state": {"method": "r²SCAN", "program": "dft", "energy_above_hull_meV_per_atom": 14, "band_gap_eV": 0.97, "magnetic_order": "antiferromagnetic"}, "notes_on_the_results": {"notes": ["In hindsight, the test on AgO probably shows no error of HSE06's."]}, "run_times": {"this_property": ["HSE06 single point with band energies (20 atoms, 36 k-points, bands at 3 k-points, spin-polarised): 7.1 min on 16 vCPUs (Intel Xeon)."]}}